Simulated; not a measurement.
{"formula": "C17H18FeO", "space_group": "P1", "property": "band gap", "method": {"name": "HSE06, without phonons or spin–orbit coupling, but for the values that name the coupling", "program": "dft", "known_error": ""}, "notes": ["If this gap lies between the filled and the empty d levels of Fe, HSE06 may overstate it, since in pyrite it sets such levels over 1 eV farther apart than GW does (Zhang and Jiang, 2021, Front. Chem. 9, 747972).", "Coordinates of k are in the reciprocal axes of the conventional cell."], "values": {"band_gap_eV": 3.37, "gap_type": "indirect, but nearly direct", "valence_top_at": "zone-boundary point k = (0.5, 0, −0.5)", "conduction_bottom_at": "Γ", "least_direct_gap_eV": 3.39, "least_direct_gap_at": "Γ", "band_gap_with_spin_orbit_eV": 3.35}, "structure": {"cell": {"a": 7.757, "b": 9.393, "c": 9.697, "alpha": 101.48, "beta": 102.01, "gamma": 107.66}, "sites": [["Fe", "1a", -0.0045, 0.0024, -0.0025], ["Fe", "1a", 0.4604, 0.4028, 0.7439], ["H", "1a", 0.0822, 0.0851, 0.303], ["H", "1a", 0.0676, 0.6112, 0.7175], ["H", "1a", 0.0872, 0.5637, 0.1169], ["H", "1a", 0.0848, 0.2924, 0.7516], ["H", "1a", 0.1301, 0.4093, 0.46], ["H", "1a", 0.1162, 0.8263, 0.2241], ["H", "1a", 0.1531, 0.0624, 0.7685], ["H", "1a", 0.1847, 0.3149, 0.1731], ["H", "1a", 0.2674, 0.6265, 0.0334], ["H", "1a", 0.2741, 0.1035, 0.543], ["H", "1a", 0.3242, 0.8338, 0.7055], ["H", "1a", 0.3589, 0.2955, 0.9755], ["H", "1a", 0.381, 0.074, 0.0249], ["H", "1a", 0.3798, 0.7075, 0.5726], ["H", "1a", 0.3715, 0.356, 0.4363], ["H", "1a", 0.4119, 0.0319, 0.3306], ["H", "1a", 0.5009, 0.9738, 0.1852], ["H", "1a", 0.5596, 0.1476, 0.7754], ["H", "1a", 0.5624, 0.7256, 0.853], ["H", "1a", 0.5436, 0.3635, 0.2392], ["H", "1a", 0.6558, 0.5626, 0.0371], ["H", "1a", 0.6224, -0.0126, 0.9107], ["H", "1a", 0.6858, 0.7758, 0.4731], ["H", "1a", 0.682, 0.3319, 0.1222], ["H", "1a", 0.7156, 0.549, 0.6029], ["H", "1a", 0.7168, 0.2788, 0.2876], ["H", "1a", 0.7434, 0.1188, 0.4775], ["H", "1a", 0.7357, 0.8852, 0.1427], ["H", "1a", 0.8064, 0.0563, 0.6352], ["H", "1a", 0.8361, 0.4225, 0.8129], ["H", "1a", 0.803, 0.6201, 0.2727], ["H", "1a", 0.8269, 0.8192, 0.7069], ["H", "1a", 0.8568, 0.6786, 0.9218], ["H", "1a", 0.9286, 0.0426, 0.503], ["H", "1a", 0.9037, 0.2512, 0.9284], ["H", "1a", 0.9262, 0.3693, 0.522], ["C", "1a", 0.043, 0.4624, 0.5115], ["C", "1a", 0.0528, 0.2166, 0.1356], ["C", "1a", 0.1125, 0.7262, 0.4935], ["C", "1a", 0.1206, 0.9824, 0.8335], ["C", "1a", 0.1464, 0.8612, 0.0199], ["C", "1a", 0.1655, 0.5804, 0.6606], ["C", "1a", 0.2137, 0.821, 0.1582], ["C", "1a", 0.2204, 0.385, 0.8038], ["C", "1a", 0.2209, 0.6559, 0.1311], ["C", "1a", 0.2422, 0.9871, 0.9686], ["C", "1a", 0.2665, 0.7249, 0.6178], ["C", "1a", 0.2849, 0.5263, 0.7635], ["C", "1a", 0.3659, 0.3864, 0.922], ["C", "1a", 0.3732, 0.6648, 0.2616], ["C", "1a", 0.4041, 0.2036, 0.5844], ["C", "1a", 0.4142, 0.9302, 0.2544], ["C", "1a", 0.4553, 0.3351, 0.5284], ["C", "1a", 0.4725, 0.6143, 0.8571], ["C", "1a", 0.4946, 0.8305, 0.3307], ["C", "1a", 0.5223, 0.5281, 0.9547], ["C", "1a", 0.5572, 0.2255, 0.7073], ["C", "1a", 0.6392, 0.4385, 0.617], ["C", "1a", 0.6535, 0.8712, 0.4398], ["C", "1a", 0.6851, 0.3657, 0.2379], ["C", "1a", 0.7029, 0.3706, 0.7275], ["C", "1a", 0.7544, 0.0444, -0.003], ["C", "1a", 0.7889, 0.0314, 0.5167], ["C", "1a", 0.8132, 0.9906, 0.1202], ["C", "1a", 0.8256, 0.5247, 0.3125], ["C", "1a", 0.9029, 0.1838, 0.0065], ["C", "1a", 0.9493, 0.8528, 0.8001], ["C", "1a", 0.9652, 0.7785, 0.9146], ["C", "1a", 0.9788, 0.5633, 0.4262], ["C", "1a", 0.9973, 0.0971, 0.2055], ["O", "1a", 0.0991, 0.8406, 0.4575], ["O", "1a", 0.3938, 0.555, 0.3034]], "relaxed_in": "r²SCAN+rVV10", "starting_structure": "a measured one from the Crystallography Open Database"}, "ground_state": {"method": "r²SCAN+rVV10", "program": "dft", "energy_above_hull_meV_per_atom": 182, "band_gap_eV": 1.91, "magnetic_order": "none"}, "notes_on_the_results": {"notes": ["The gap with spin–orbit coupling is HSE06's, less the 0.02 eV that the coupling takes from the gap in r²SCAN on this structure.", "The remaining notes are on the crystal's structure and ground state.", "Its volume ends 5% smaller than in the measured structure from which it began. The calculation leaves out thermal and zero-point expansion."]}, "run_times": {"this_property": ["HSE06 single point with band energies (74 atoms, 18 k-points, bands at 6 k-points): 1.8 min on 32 vCPUs (Intel Xeon).", "r²SCAN single point, 2 runs (74 atoms): 21 s (18 k-points) and 70 s (72 k-points) on 16 vCPUs (Intel Xeon).", "r²SCAN single point with band energies, 2 runs (74 atoms, 18 k-points): 25 s (bands at 29 k-points) and 31 s (bands at 77 k-points) on 16 vCPUs (AMD EPYC).", "r²SCAN+SOC single point with band energies (74 atoms, 18 k-points, with a search for the band edges over many further k-points): 2.7 min on 16 vCPUs (Intel Xeon).", "Together these used 2.3 vCPU-hours.", "Of these, the runs added for a study of the band edges with spin–orbit coupling (methods run: r²SCAN, r²SCAN+SOC) used 82 vCPU-minutes.", "A calculation may also rest on runs that weren't added for it."]}}